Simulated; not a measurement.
{"formula": "Ta2Se", "space_group": "C2/m", "property": "electric field gradients and quadrupole couplings", "method": {"name": "r²SCAN", "program": "dft", "known_error": "In our tests on 74 crystals, 83 quadrupole couplings of various elements lay typically 10% from the measured ones, and within 25% four times in five, though small ones can be far off."}, "notes": ["The gradients are for atoms at rest. Vzz is the tensor's principal value of largest size. A coupling is the size of eQVzz/h, for the isotope's tabulated quadrupole moment Q (Stone, IAEA, INDC(NDS)-0833, 2021). A site's number counts its element's sites in the structure's order.", "Spin–orbit coupling is left out, which can move the gradients at and beside Ta. In our tests it moved some heavy elements' by next to nothing, and Bi's in Bi₂Se₃ by over half."], "caution": "Some of these results are doubtful; see the notes after them.", "values": {"sites": {"Ta1": {"Vzz_1e21_V_per_m2": 14.3, "asymmetry": 0.32, "Vzz_axis": "at 48° to its shortest bond (to Se)", "isotope": "181Ta", "quadrupole_coupling_size_MHz": 1096, "highest_NQR_line_MHz": 232}, "Ta2": {"Vzz_1e21_V_per_m2": -21.2, "asymmetry": 0.24, "Vzz_axis": "along b", "isotope": "181Ta", "quadrupole_coupling_size_MHz": 1627, "highest_NQR_line_MHz": 347}, "Ta3": {"Vzz_1e21_V_per_m2": -25.8, "asymmetry": 0.48, "Vzz_axis": "at 85° to its shortest bond (to Se)", "isotope": "181Ta", "quadrupole_coupling_size_MHz": 1975, "highest_NQR_line_MHz": 413}, "Ta4": {"Vzz_1e21_V_per_m2": -20.0, "asymmetry": 0.11, "Vzz_axis": "at 85° to its shortest bond (to Se)", "isotope": "181Ta", "quadrupole_coupling_size_MHz": 1536, "highest_NQR_line_MHz": 329}, "Se1": {"Vzz_1e21_V_per_m2": 7.8, "asymmetry": 0.12}, "Se2": {"Vzz_1e21_V_per_m2": 4.23, "asymmetry": 0.34}}}, "structure": {"cell": {"a": 14.067, "b": 3.41, "c": 9.252, "beta": 91.91}, "sites": [["Ta", "4i", 0.0842, 0, 0.1437], ["Ta", "4i", 0.2452, 0, 0.8762], ["Ta", "4i", 0.2797, 0, 0.3764], ["Ta", "4i", 0.4145, 0, 0.0997], ["Se", "4i", 0.0768, 0, 0.6839], ["Se", "4i", 0.3636, 0, 0.6375]], "relaxed_in": "r²SCAN", "starting_structure": "a calculated one from the Alexandria database"}, "ground_state": {"method": "r²SCAN", "program": "dft", "energy_above_hull_meV_per_atom": 47, "magnetic_order": "none"}, "notes_on_the_results": {"notes": ["By Löwdin's projections, Ta2's d orbitals hold 4.13 electrons, and dxy + dx²−y² − (dxz + dyz)/2 − dz² is −0.08, with z along the axis of Vzz; Ta3's d orbitals hold 4.22 electrons, and dxy + dx²−y² − (dxz + dyz)/2 − dz² is −0.23, with z along the axis of Vzz; Ta4's d orbitals hold 4.11 electrons, and dxy + dx²−y² − (dxz + dyz)/2 − dz² is −0.17, with z along the axis of Vzz. These counts move charge from anions to cations, so they compare only between sites with like neighbours, and to about 0.03 electron. A positive imbalance makes Vzz more positive, but uneven p orbitals, which aren't counted, often outweigh it.", "At Se1 and Se2, a coarser mesh of k-points may change the gradient by up to a quarter, or by 0.04 × 10²¹ V/m² where it is small.", "The remaining notes are on the crystal's structure and ground state.", "Another structure of this formula, a measured one (COD 1540056) in space group P4/nmm, lies 41 meV per atom below the crystal."]}, "run_times": {"this_property": ["r²SCAN single point with electric field gradients, 2 runs (12 atoms): 13 s (432 k-points) and 33 s (960 k-points) on 16 vCPUs (AMD EPYC).", "r²SCAN single point (12 atoms, 432 k-points): 26 s on 16 vCPUs (AMD EPYC).", "Together these used 19 vCPU-minutes."]}}